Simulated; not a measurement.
{"formula": "Dy3CoGaS7", "space_group": "P6_3", "property": "lattice thermal conductivity", "of": {"temperature_K": 300}, "method": {"name": "harmonic phonons by finite displacements in r²SCAN", "program": "Our DFT code for the forces and phonopy 4.13 for the interpolation, with our own scripts for the force constants and sums"}, "notes": ["Its magnetic state has less symmetry than its space group, as has any distortion that comes with it, which can split modes, and where it makes two kinds of one named point, the softer is listed.", "Our tests of these vibrations against measurement had no crystal with a partly filled 4f shell in the core.", "The remaining notes are on the crystal's structure and ground state.", "Dy is calculated as trivalent, with its 4f electrons held in the core, so their moment and levels are left out. Its PAW file is pslibrary's, regenerated with an added f projector that was set by agreement with VASP.", "r²SCAN can choose the wrong magnetic order, or give one to a crystal that really has none."], "caution": "Some of these results are doubtful; see the notes after them.", "values": {"conductivity_W_per_m_K": null}, "structure": {"cell": {"a": 9.579, "c": 6.138}, "sites": [["Dy", "6c", 0.1559, 0.377, 0], ["Co", "2a", 0, 0, 0.173], ["Ga", "2b", "1/3", "2/3", 0.5735], ["S", "2b", "1/3", "2/3", 0.2082], ["S", "6c", 0.0881, 0.5674, 0.7312], ["S", "6c", 0.1028, 0.2358, 0.4081]], "relaxed_in": "r²SCAN", "starting_structure": "a calculated one from the Materials Project"}, "ground_state": {"method": "r²SCAN", "program": "our DFT code", "energy_above_hull_meV_per_atom": 26, "magnetic_order_without_4f_moments": "antiferromagnetic", "kind_of_order_is_decided_in_this_method": false}, "notes_on_the_results": {"notes": ["No conductivity was calculated, since the Boltzmann equation needs every phonon to be real.", "Harmonic force constants are symmetric, but those from this crystal's frozen waves depart from that by up to 1.5 eV/Å², where under 0.01 is usual. So the waves' forces are unsound, perhaps because the electrons didn't keep one state as the atoms moved, and they don't show whether the crystal would distort. None of the spectrum's numbers counts as a value.", "There are imaginary modes at 4 of the 8 wavevectors that were calculated. The lowest calculated mode is 385i cm⁻¹ at M. It has 44% of its kinetic energy on S, 40% on Co and 15% on Dy. Co moves furthest.", "In a magnet with a gap, an imaginary mode of over half the spectrum's highest frequency may mean that the electrons' calculated state is itself unstable, or nearly so, to another order of charges or orbitals. Its size may then be far off, and it needn't show that the real crystal distorts.", "The remaining notes are on the crystal's structure and ground state.", "In its magnetic order, a distortion shifts atoms by up to 0.02 Å, which is averaged out in the structure that is given.", "Without a U, the gap in r²SCAN of a compound with moments on an open d shell can be several times too narrow."], "on_the_method": {"known_error": "This calculation's forces are unsound, so the errors that the method had in our tests don't apply to it."}}, "run_times": {"this_property": ["Our DFT code, r²SCAN single point, 325 runs (spin-polarised): from 4.4 min (48 atoms, 64 k-points) to 48 min (96 atoms, 32 k-points) on 16 vCPUs, summing to 92 h.", "Our DFT code, PBEsol+U single point, 4 runs (48 atoms, 12 k-points, spin-polarised): 70 s to 12 min each on 16 vCPUs (AMD EPYC), summing to 23 min.", "Our DFT code, PBEsol+U search for the lowest filling of the orbitals, 2 runs (48 atoms, 4 k-points, spin-polarised, light settings): 2.0 to 7.2 min each on 16 vCPUs (AMD EPYC).", "Our DFT code, PBEsol+U relaxation, 4 runs (48 atoms, spin-polarised): from 3.3 min (12 k-points, 2 steps) to 16 min (48 k-points, 2 steps) on 16 vCPUs (AMD EPYC), summing to 37 min.", "Our DFT code, PBEsol+U single point with band energies, 2 runs (48 atoms, 48 k-points, spin-polarised): 6.8 min (bands at 21 k-points) and 12 min (bands at 61 k-points) on 16 vCPUs (AMD EPYC).", "Our DFT code, PBEsol+U DFPT permittivity and Born charges with their ground state (48 atoms, 24 k-points, spin-polarised): 4.0 h on 32 vCPUs (Intel Xeon).", "phonopy, phonon spectrum and thermal properties from given force constants (24 atoms): 7 s on 4 vCPUs (AMD EPYC).", "phonopy, phonon density of states from given force constants (24 atoms): 3 s on 4 vCPUs (AMD EPYC).", "Together these used 1630 vCPU-hours."]}}